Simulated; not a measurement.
{"formula": "GaAsO4", "space_group": "I-4", "property": "elastic stiffness", "method": {"name": "r²SCAN, from the stresses under strains of about 1% with the atoms relaxed, at 0 K", "program": "dft", "known_error": "In our tests of r²SCAN on semiconductors and insulators without moments, the bulk modulus was typically 6% from the measured one (167 crystals), and the shear modulus 4%, mostly too high (57)."}, "notes": ["The constants are the independent ones, in Voigt's notation, with x along a and y in the plane of a and b.", "The first three moduli are a polycrystal's, as Hill's means of Reuss's and Voigt's bounds, and they give the sound speeds and the Debye temperature. The hydrostatic bulk modulus is a single crystal's, in the limit of zero pressure. The minimum conductivity is Cahill's estimate of what vibrations alone would carry in the same solid fully disordered, at high temperature, and isn't the crystal's.", "An elastically stable crystal can still have unstable vibrations.", "The remaining notes are on the crystal's structure and ground state.", "The gap in r²SCAN is typically 20 to 30% too narrow, by our tests."], "caution": "The crystal's structure or ground state is in some doubt; see the notes after the results.", "values": {"bulk_modulus_GPa": 25.2, "shear_modulus_GPa": 15.5, "young_modulus_GPa": 38.6, "poisson_ratio": 0.24, "elastically_stable": true, "elastic_constants_GPa": {"C11": 53.0, "C12": -3.2, "C13": 22.1, "C33": 43.7, "C44": 16.6, "C66": 14.8, "C16": 0.0}, "density_g_per_cm3": 3.57, "hydrostatic_bulk_modulus_GPa": 24.6, "bulk_modulus_bounds_GPa": [24.6, 25.7], "shear_modulus_bounds_GPa": [14.2, 16.8], "universal_anisotropy_index": 0.99, "bulk_over_shear_modulus": 1.62, "young_moduli_along_x_y_z_GPa": [36.9, 36.9, 24.1], "linear_compressibilities_along_x_y_z_per_TPa": [18.0, 18.0, 4.67], "longitudinal_sound_speed_km_per_s": 3.58, "transverse_sound_speed_km_per_s": 2.08, "mean_sound_speed_km_per_s": 2.31, "debye_temperature_K": 272, "minimum_lattice_thermal_conductivity_W_per_m_K": 0.67}, "measured": ["Measured on GaAsO4 (hexagonal, P3121): density 4.2 g/cm³ (calculated from X-ray cell)."], "structure": {"cell": {"a": 5.077, "c": 7.533}, "sites": [["Ga", "2a", 0, 0, 0], ["As", "2c", 0, 0.5, 0.25], ["O", "8g", 0.1508, 0.2669, 0.1278]], "relaxed_in": "r²SCAN", "starting_structure": "a calculated one from the Alexandria database"}, "ground_state": {"method": "r²SCAN", "program": "dft", "energy_above_hull_meV_per_atom": 15, "magnetic_order": "none"}, "notes_on_the_results": {"notes": ["The remaining notes are on the crystal's structure and ground state.", "The crystal lies 15 meV per atom above another structure of this formula, a measured one (COD 1518033) in space group P3_121."]}, "run_times": {"this_property": ["r²SCAN relaxation in a fixed cell for the elastic constants, 3 runs (6 atoms, 6×6×6 k-mesh): from 8 s (2 steps) to 17 s (5 steps) on 4 vCPUs (AMD EPYC), summing to 39 s.", "r²SCAN relaxation in a fixed cell for the elastic constants, 2 runs (6 atoms, 6×6×6 k-mesh, 5 steps): 12 to 14 s each on 16 vCPUs (AMD EPYC).", "Together these used 9.5 vCPU-minutes."]}}